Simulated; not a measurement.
{"formula": "MoH2Br8", "space_group": "C2/m", "property": "relaxed structure and formation energy", "method": {"name": "r²SCAN+rVV10", "program": "dft", "known_error": "On molecular and organic crystals with hydrogen in our tests, none with a Hubbard U, it put 14 formation energies 0.1 eV per atom below their measured enthalpies, and made volumes 5% too small, on average. Its competing phases and elements may have used any of our builds. Put on one zero, their energies agreed within 0.13 meV per atom in nine of ten, but about one magnetic run in fifty ended in another state."}, "notes": ["The hull is built from a list of measured and predicted phases of these elements, in the same method. Most of those were relaxed by a learned potential and then loosely by DFT, which in a few left the potential's cell as it was.", "In our tests the cohesive energies of 22 transition metals missed by 0.4 eV per atom on average, and a compound carries its elements' errors in proportion.", "The cohesive energy is relative to free atoms, and not to free molecules.", "A label such as Br1 counts that element's sites, in the structure's order.", "The formation energy is relative to bcc Mo, H₂ molecules and solid Br₂.", "Our list of phases has no other structure of this formula, so none was compared."], "caution": "Some of these results are doubtful; see the notes after them.", "values": {"formation_energy_eV_per_atom": -0.385, "energy_above_hull_meV_per_atom": 28, "cohesive_energy_eV_per_atom": 2.43, "band_gap_eV": 0.53, "gap_is_direct": false, "least_direct_gap_eV": 0.62, "density_g_per_cm3": 4.22, "volume_Å3_per_atom": 26.36, "magnetic_order": "none", "dimensions_of_bonding": 0, "is_polar": false, "nearest_neighbours_Å": {"H–Br": 1.45, "Mo–Br": 2.45}, "neighbours": {"Mo": "6 Br (4 at 2.45 and 2 at 2.50 Å) [MoBr₆ octahedron]", "H": "1 Br at 1.45 Å, facing 1 Br at 2.29 Å (Br–H···Br 174°)", "Br1": "1 H at 2.29 Å (bonded to another atom) and 1 Mo at 2.50 Å", "Br2": "1 H at 1.45 Å", "Br3": "1 Mo at 2.45 Å"}, "lowest_mixture_of_other_formulas": [{"formula": "MoBr5", "space_group": "P-1", "share_of_atoms": 0.545, "formation_energy_eV_per_atom": -0.581, "structure_is_by_analogy": true}, {"formula": "HBr", "space_group": "Cmc2_1", "share_of_atoms": 0.364, "formation_energy_eV_per_atom": -0.264, "structure_is_from": "the Materials Project"}, {"formula": "Br2", "share_of_atoms": 0.091}], "energy_above_that_mixture_meV_per_atom": 28}, "structure": {"cell": {"a": 11.637, "b": 7.659, "c": 8.691, "beta": 131.51}, "sites": [["Mo", "2a", 0, 0, 0], ["H", "4i", 0.2912, 0, 0.5476], ["Br", "4i", -0.0283, 0, 0.6884], ["Br", "4i", 0.4565, 0, 0.6775], ["Br", "8j", 0.1975, 0.2266, 0.1541]], "relaxed_in": "r²SCAN+rVV10", "before_relaxation": {"source": "a calculated one from the Alexandria database", "space_group": "C2/m", "cell": {"a": 12.021, "b": 7.609, "c": 9.76, "beta": 121.48}, "sites": [["Mo", "2a", 0, 0, 0], ["H", "4i", 0.2221, 0, 0.4566], ["Br", "4i", 0.0073, 0, 0.7468], ["Br", "4i", 0.3637, 0, 0.5575], ["Br", "8j", 0.1707, 0.2291, 0.1156]]}}, "notes_on_the_results": {"notes": ["DFT reaches this structure both by itself and after a learned potential has taken the relaxation's first steps. No distortion of lower symmetry was looked for, except any that an order of spins or orbitals brings, so the crystal may be unstable against one.", "With a gap as narrow as this crystal's, r²SCAN+rVV10 can put the wrong valley lowest, as it does in Ge.", "The crystal's relaxation moved far from the starting structure.", "The strongest bonds, judged by their lengths, form separate MoBr₆ and HBr groups, and the shortest contact between those is H–Br at 2.29 Å. Between atoms other than H it is Br–Br at 3.62 Å.", "No moments survive from a start with parallel spins.", "The band gap is indirect, from a point near k = (0, 0.17, 0) to the zone-boundary point k = (0.5, 0.5, 0). The least direct gap lies at Γ. Here k is in the reciprocal axes of the conventional cell.", "In our tests on crystals of molecules, so narrow a gap in r²SCAN+rVV10 was typically 25 to 40% narrower than HSE06's."]}, "run_times": {"relaxation_and_ground_state": ["The learned potential PET-MAD, first guess at the structure, which DFT may not use (11 atoms): 12 s on 4 vCPUs (Intel Xeon).", "r²SCAN+rVV10 single point, 2 runs (11 atoms, 36 k-points, spin-polarised): 10 to 12 s each on 4 vCPUs (Intel Xeon).", "r²SCAN+rVV10 single point, 2 runs (11 atoms, 192 k-points): 9 to 11 s each on 16 vCPUs (Intel Xeon).", "r²SCAN+rVV10 relaxation, 5 runs (11 atoms): from 5 s (150 k-points, 2 steps) to 12 s (60 k-points, 12 steps) on 16 vCPUs, summing to 40 s.", "r²SCAN+rVV10 single point with band energies, 2 runs (11 atoms, 72 k-points): 10 s (bands at 39 k-points) and 11 s (bands at 113 k-points) on 16 vCPUs (Intel Xeon).", "Together these used 24 vCPU-minutes."]}}